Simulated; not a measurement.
{"conductor": "IrAl (CsCl type)", "boundary": "Σ77 (8-23)[11-2] symmetric tilt boundary", "disorientation_deg": 48.5, "series": ["The resistance of grain boundaries in IrAl (CsCl type): symmetric tilt about [11-2]", "The resistance of the Σ77 (8-23)[11-2] symmetric tilt boundary in cubic conductors"], "method": "Landauer transmission at zero bias between two semi-infinite perfect crystals, from plane-wave PAW DFT in our DFT code, in r²SCAN, PBEsol, LAK (the meta-GGA of Lebeda, Aschebrock and Kümmel) and PBEsol+SOC (with spin–orbit coupling), all on one structure. The junction's potential comes from a slab of 287 atoms, with about 15 Å or more of each crystal, k-points that span 57 Å or more, Fermi–Dirac occupations at 300 K and no search for lower electronic states. Each crystal's potential comes from a bulk run of its own. The plane waves fade out smoothly around 570 eV in r²SCAN, 330 eV in PBEsol, 570 eV in LAK and 330 eV in PBEsol+SOC. The conductance per area, G, is averaged over the electrons' energies at 300 K, with the atoms at rest, and is summed over 880 inequivalent k-points in r²SCAN, which the program refined. With G₁ and G₂ the perfect crystals' ballistic conductances, the specific resistance is 1/G − (1/G₁ + 1/G₂)/2, a formula that takes the arriving electrons' directions to be randomised. 1 fΩ m² is 10⁻¹⁵ Ω m². In r²SCAN, PBEsol, LAK and PBEsol+SOC we left out the program's second self-consistent run, at 300 K and on refined k-points.", "structure_found_by": "The clean boundary is flat, ordered and at 0 K. 1,598 trials on interatomic potentials, ranked by the learned potential PET-MAD, proposed its forms, at the crystal's own composition. r²SCAN relaxed the best in a periodic bicrystal, whose boundaries are about 13 Å apart, and this is the lowest that ended soundly, or the simplest that ties with it. It was then set between two perfect crystals at r²SCAN's lattice, which were held at the offset of that bicrystal's grains, and r²SCAN relaxed the 19 Å between them again, in a slab with about 7 Å or more of each.", "tests": "On 15 ordered grain boundaries in 11 conductors, 25 Å of each crystal in the slab changed the resistance by at most 0.5%. Relaxing a region about 10 Å thicker around each of those boundaries changed its resistance by at most 2%. As a second code, SIESTA with TBtrans repeated 200 of our smaller ordered boundaries in PBEsol, on the same structures and by the same formula. Of those, 95 had a guest, and 183 were drawn at random. It gave no result on 2 more. Our DFT code's whole resistance differed from SIESTA's by a median 1.3%, and by at most 20%.", "lab_check": "We found no usable measurement of the resistance of a boundary or fault in such a compound. On elemental metals' clean boundaries this method missed its lab check, as in earlier studies, since real polycrystals resisted up to several times as much.", "doubts": ["Some of these results are doubtful; see the notes after them."], "results": {"r²SCAN": {"specific_resistance_fOhm_m2": 6.18, "conductance_per_fOhm_m2": 0.1066, "perfect_crystal's_ballistic_conductance_per_fOhm_m2": 0.312, "percent_of_channels_reflected": 65.9, "program's_estimate_of_the_k_sum's_error_in_the_conductance_percent": 0.8}, "PBEsol": {"specific_resistance_fOhm_m2": 5.5, "conductance_per_fOhm_m2": 0.1172, "perfect_crystal's_ballistic_conductance_per_fOhm_m2": 0.33, "percent_of_channels_reflected": 64.5, "program's_estimate_of_the_k_sum's_error_in_the_conductance_percent": 0.8}, "LAK": {"specific_resistance_fOhm_m2": 7.63, "conductance_per_fOhm_m2": 0.08955, "perfect_crystal's_ballistic_conductance_per_fOhm_m2": 0.283, "percent_of_channels_reflected": 68.3, "program's_estimate_of_the_k_sum's_error_in_the_conductance_percent": 1.0}, "PBEsol+SOC": {"specific_resistance_fOhm_m2": 6.43, "conductance_per_fOhm_m2": 0.1037, "perfect_crystal's_ballistic_conductance_per_fOhm_m2": 0.311, "percent_of_channels_reflected": 66.7, "program's_estimate_of_the_k_sum's_error_in_the_conductance_percent": 0.8}}, "range_across_methods_as_percent_of_their_mean": 33.1, "resistivity_that_one_such_boundary_across_a_line_every_10_nm_would_add_uOhm_cm": {"r²SCAN": 61.8, "PBEsol": 55.0, "LAK": 76.3, "PBEsol+SOC": 64.3}, "copper_calculated_likewise": {"boundary": "Σ5 (210)[001] symmetric tilt boundary", "specific_resistance_fOhm_m2": {"r²SCAN": 0.142, "PBEsol": 0.14, "LAK": 0.146}, "this_boundary's_over_that": {"r²SCAN": 44, "PBEsol": 39, "LAK": 52}}, "the_boundary": {"about": "In r²SCAN, for the clean boundary in the periodic bicrystal. A bond joins unlike atoms within 3.24 Å. An atom is disturbed if its neighbours lie, as a root mean square, over a tenth of the shortest bond from their places in either grain.", "lattice_constants_A": [2.994, 2.994, 2.994], "energy_J_m2": 1.596, "excess_volume_A3_per_A2": 0.54, "repeat's_area_A2": 78.6, "the_boundary's_plane_is": "no mirror or glide plane", "disturbed_atoms_per_nm2": 36.9, "net_bonds_missing_per_nm2": 16.5, "shortest_distances_A": {"bicrystal": {"Al–Al": 2.54, "Al–Ir": 2.4, "Ir–Ir": 2.47}, "bulk": {"Al–Al": 2.99, "Al–Ir": 2.59, "Ir–Ir": 2.99}}}, "its_electrons": {"method": "r²SCAN", "percent_reflected_at_0.15_eV_below_the_Fermi_level_at_it_and_0.15_eV_above": [64, 66, 70], "least_and_most_Bader_charge_e": {"between_the_crystals": {"Ir": [-3.16, -1.95], "Al": [2.08, 2.33]}, "in_the_lower_crystal": {"Ir": -2.33, "Al": 2.33}}}, "structure": {"repeat_in_the_plane_A": [[7.3328, 0.0, 0.0], [-1.2221, 10.7242, 0.0]], "lower_crystal": {"fills_the_heights_below_A": 3.432, "vectors_A": [[7.3328, 0.0, 0.0], [-1.2221, 10.7242, 0.0], [-1.2221, 4.039, 0.3412]], "atoms_A": [["Ir", -0.635, 8.688, 6.588], ["Al", -0.635, 10.777, 8.123]]}, "atoms_between_A": [["Ir", 6.71, 4.511, 3.524], ["Al", 3.04, 1.168, 3.69], ["Ir", 5.485, 8.551, 3.872], ["Al", 1.824, 5.21, 4.029], ["Ir", 5.486, 1.864, 4.202], ["Al", 0.595, 9.249, 4.379], ["Ir", 4.266, 5.905, 4.536], ["Al", 0.605, 2.559, 4.715], ["Ir", 3.046, 9.94, 4.888], ["Al", -0.62, 6.604, 5.064], ["Ir", 3.05, 3.26, 5.222], ["Al", 5.496, 10.639, 5.408], ["Ir", 1.826, 7.3, 5.552], ["Al", 5.503, 3.961, 5.739], ["Ir", 1.826, 0.608, 5.896], ["Al", 4.273, 7.989, 6.1], ["Ir", 0.619, 4.654, 6.244], ["Al", 4.279, 1.307, 6.427], ["Ir", -0.609, 8.695, 6.599], ["Al", 3.065, 5.361, 6.775], ["Ir", 6.721, 2.003, 6.903], ["Al", 1.831, 9.378, 7.139], ["Ir", 5.499, 6.048, 7.247], ["Al", 1.841, 2.702, 7.455], ["Ir", 4.29, 10.076, 7.619], ["Al", 0.637, 6.756, 7.777], ["Ir", 4.295, 3.412, 7.935], ["Al", 0.621, 0.038, 8.189], ["Ir", 3.067, 7.442, 8.293], ["Al", 6.738, 4.102, 8.487], ["Ir", 3.074, 0.741, 8.59], ["Al", 5.517, 8.141, 8.856], ["Ir", 1.864, 4.82, 8.977], ["Al", 5.561, 1.442, 9.14], ["Ir", 0.644, 8.808, 9.344], ["Al", 4.294, 5.514, 9.561], ["Ir", 0.63, 2.151, 9.588], ["Al", 3.102, 9.515, 9.906], ["Ir", -0.547, 6.205, 9.935], ["Al", 3.142, 2.883, 10.121], ["Ir", 5.535, 10.198, 10.393], ["Ir", 5.559, 3.536, 10.66], ["Al", 1.837, 6.845, 10.682], ["Al", 1.835, 0.154, 10.875], ["Ir", 4.362, 7.557, 11.066], ["Al", 0.694, 4.355, 11.255], ["Ir", 4.342, 0.949, 11.258], ["Ir", 3.148, 4.93, 11.801], ["Al", -0.575, 8.241, 11.831], ["Al", 6.733, 1.525, 11.949], ["Ir", 1.897, 8.949, 12.026], ["Al", 5.703, 5.651, 12.065], ["Ir", 1.893, 2.323, 12.094], ["Al", 4.304, 3.015, 13.306], ["Al", 3.169, 0.445, 13.319], ["Al", 3.245, 7.051, 13.321], ["Ir", 6.791, 3.667, 13.335], ["Ir", -0.531, 10.407, 13.332], ["Ir", 0.72, 6.461, 13.741], ["Al", 4.382, 9.729, 13.904], ["Ir", 1.934, 2.349, 14.57], ["Al", 5.636, 5.65, 14.596], ["Ir", 1.95, 9.011, 14.676], ["Al", 6.791, 1.579, 14.735], ["Al", -0.566, 8.302, 14.866], ["Ir", 3.17, 4.963, 14.897], ["Ir", 4.397, 0.933, 15.381], ["Al", 0.711, 4.364, 15.403], ["Ir", 4.38, 7.641, 15.601], ["Al", 1.88, 0.198, 15.803], ["Ir", 5.579, 3.55, 16.012], ["Al", 1.902, 6.892, 16.041], ["Ir", 5.576, 10.236, 16.286], ["Al", 3.173, 2.906, 16.555], ["Ir", -0.528, 6.248, 16.692], ["Al", 3.12, 9.561, 16.829], ["Ir", 0.665, 2.172, 17.089], ["Al", 4.321, 5.53, 17.116], ["Ir", 0.671, 8.851, 17.339], ["Al", 5.586, 1.476, 17.535], ["Ir", 1.887, 4.845, 17.694], ["Al", 5.555, 8.176, 17.824], ["Ir", 3.113, 0.782, 18.088], ["Al", 6.774, 4.128, 18.172], ["Ir", 3.108, 7.466, 18.379], ["Al", 0.666, 0.079, 18.518], ["Ir", 4.329, 3.444, 18.742], ["Al", 0.673, 6.787, 18.884], ["Ir", 4.335, 10.11, 19.056], ["Al", 1.875, 2.736, 19.23], ["Ir", 5.549, 6.079, 19.394], ["Al", 1.873, 9.411, 19.548], ["Ir", 6.758, 2.037, 19.772], ["Al", 3.1, 5.39, 19.9], ["Ir", -0.569, 8.723, 20.081], ["Al", 4.319, 1.341, 20.255], ["Ir", 0.653, 4.688, 20.427], ["Al", 4.318, 8.023, 20.577], ["Ir", 1.867, 0.642, 20.784], ["Al", 5.544, 3.993, 20.936], ["Ir", 1.869, 7.331, 21.119], ["Al", 5.538, 10.672, 21.274], ["Ir", 3.089, 3.296, 21.454], ["Al", -0.576, 6.634, 21.611], ["Ir", 3.094, 9.973, 21.779], ["Al", 0.643, 2.595, 21.964], ["Ir", 4.313, 5.939, 22.122], ["Al", 0.645, 9.281, 22.303], ["Ir", 5.528, 1.897, 22.472], ["Al", 1.864, 5.242, 22.648], ["Ir", 5.531, 8.582, 22.804]], "upper_crystal": {"fills_the_heights_above_A": 22.901, "vectors_A": [[-7.3328, 0.0, 0.0], [1.2221, -10.7242, 0.0], [1.2221, -4.039, 0.3412]], "atoms_A": [["Ir", 6.745, 2.036, 19.746], ["Al", 6.745, -0.053, 21.281]]}}, "notes_on_the_results": {"doubts": ["In r²SCAN, PBEsol, LAK and PBEsol+SOC: a crystal's potential in the slab strays from its bulk's by over 0.15 eV somewhere, so the slab may be too short.", "In the transmission's longer slab r²SCAN leaves a force of 0.20 eV/Å on a relaxed atom."]}, "run_times": ["r²SCAN relaxation between two leads, in our DFT code (193 atoms): 253 s on 32 vCPUs (AMD EPYC).", "r²SCAN transmission in our DFT code (287 atoms): 1,036 s on one H100.", "PBEsol transmission in our DFT code (287 atoms): 588 s on one H100.", "LAK transmission in our DFT code (287 atoms): 891 s on one H100.", "PBEsol+SOC transmission in our DFT code (287 atoms): 4,459 s on one H100."]}